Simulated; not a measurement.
{"formula": "HgPdIr2O6", "space_group": "Cmmm", "property": "relaxed structure and formation energy", "method": {"name": "r²SCAN", "program": "our DFT code", "known_error": "On oxides and halides in our tests, it missed measured formation enthalpies by 0.07 eV per atom and volumes by 1% on average. Its competing phases and elements may have used any of our builds. Put on one zero, their energies agreed within 0.13 meV per atom in nine of ten, but about one magnetic run in fifty ended in another state."}, "notes": ["A learned potential took the relaxation's first steps, and DFT finished it. No distortion of lower symmetry was looked for, except any that an order of spins or orbitals brings, so the crystal may be unstable against one.", "The values with spin–orbit coupling rest on a further run, with no atom moved. All the others leave it out. In our tests on six compounds, our DFT code and VASP differed by 0.01 eV per atom on average in the coupling's effect on the formation energy.", "The hull is built from a list of measured and predicted phases of these elements, in the same method. Most of those were relaxed by a learned potential and then loosely by DFT, which in a few left the potential's cell as it was.", "In our tests the cohesive energies of 22 transition metals missed by 0.4 eV per atom on average, and a compound carries its elements' errors in proportion.", "The states at the Fermi level are averaged over about 0.1 eV.", "A label such as O1 counts that element's sites, in the structure's order.", "Our list of phases has no other structure of this formula, so none was compared."], "caution": "Some of these results are doubtful; see the notes after them.", "structure": {"cell": {"a": 7.185, "b": 10.555, "c": 3.122}, "sites": [["Hg", "2a", 0, 0, 0], ["Pd", "2b", 0.5, 0, 0], ["Ir", "4f", 0.25, 0.25, 0.5], ["O", "4j", 0, 0.1831, 0.5], ["O", "8p", 0.2036, 0.3676, 0]], "relaxed_in": "r²SCAN", "before_relaxation": {"source": "a calculated one from the Open Quantum Materials Database", "space_group": "Cmmm", "cell": {"a": 7.252, "b": 10.582, "c": 3.134}, "sites": [["Hg", "2a", 0, 0, 0], ["Pd", "2b", 0.5, 0, 0], ["Ir", "4f", 0.25, 0.25, 0.5], ["O", "4j", 0, 0.1837, 0.5], ["O", "8p", 0.2047, 0.3682, 0]]}}, "values": {"formation_energy_eV_per_atom": -0.737, "energy_above_hull_meV_per_atom": 31, "cohesive_energy_eV_per_atom": 4.32, "band_gap_eV": 0.0, "states_at_fermi_level_per_eV_per_atom": 0.51, "unenhanced_sommerfeld_coefficient_mJ_per_K2_per_mol_of_atoms": 1.21, "density_g_per_cm3": 11.05, "volume_Å3_per_atom": 11.84, "magnetic_order": "none", "formation_energy_with_spin_orbit_eV_per_atom": -0.757, "band_gap_with_spin_orbit_eV": 0.0, "states_at_fermi_level_with_spin_orbit_per_eV_per_atom": 0.3, "dimensions_of_bonding": 3, "is_polar": false, "nearest_neighbours_Å": {"Ir–O": 1.93, "Pd–O": 2.02, "Hg–O": 2.48}, "neighbours": {"Hg": "8 O (4 at 2.48 and 4 at 2.55 Å) and 2 Hg at 3.12 Å", "Pd": "4 O at 2.02 Å [PdO₄ square]", "Ir": "6 O (2 at 1.93 and 4 at 2.02 Å) [IrO₆ octahedron, angles 79 to 101°]", "O1": "2 Ir at 1.93 Å (137° apart) and 2 Hg at 2.48 Å", "O2": "2 Ir at 2.02 Å, 1 Pd at 2.02 Å and 1 Hg at 2.55 Å"}, "shortest_distances_of_other_pairs_Å": {"Pd–Pd": 3.12, "Ir–Ir": 3.12, "Hg–Ir": 3.55, "Pd–Ir": 3.55, "Hg–Pd": 3.59}, "lowest_mixture_of_other_formulas": [{"formula": "IrO2", "space_group": "P4_2/mnm", "share_of_atoms": 0.6, "formation_energy_eV_per_atom": -0.949, "structure_is_from": "the Materials Project"}, {"formula": "HgO", "space_group": "Pnma", "share_of_atoms": 0.2, "formation_energy_eV_per_atom": -0.403, "structure_is_from": "the Materials Project"}, {"formula": "PdO", "space_group": "P4_2/mmc", "share_of_atoms": 0.2, "formation_energy_eV_per_atom": -0.586, "structure_is_from": "the Materials Project"}], "energy_above_that_mixture_meV_per_atom": 31}, "notes_on_the_results": {"notes": ["Through its 8 O, Hg shares edges with 2 Hg, 2 Pd and 8 Ir. Through its 4 O, Pd shares edges with 2 Hg, and corners with 8 Ir. Through its 6 O, Ir shares edges with 4 Hg and 2 Ir, and corners with 4 Pd and 2 Ir (Ir–O–Ir 137°).", "The formation energy is relative to solid Hg, fcc Pd (ferromagnetic in r²SCAN, unlike the real metal; the moments lower that metal by about 10 meV per Pd atom), fcc Ir and O₂ molecules.", "No lower state came from starting with parallel or opposed spins.", "Spin–orbit coupling's change in the states at the Fermi level is so large that it may come from a sharp peak in the density of states, and is then unreliable."]}, "run_times": {"relaxation_and_ground_state": ["The learned potential PET-MAD, first guess at the structure, which DFT may not use (10 atoms): 11 s on 4 vCPUs (AMD EPYC).", "Our DFT code, r²SCAN single point, 15 runs: from 9 s (10 atoms, 144 k-points, light settings) to 43 s (20 atoms, 72 k-points, spin-polarised, light settings) on 4 vCPUs (Intel Xeon), summing to 5.8 min.", "Our DFT code, r²SCAN relaxation, 2 runs (10 atoms): 10 s (300 k-points, 6 steps) and 15 s (768 k-points, 3 steps) on 16 vCPUs (Intel Xeon).", "Our DFT code, r²SCAN single point with band energies (10 atoms, 384 k-points, bands at 322 k-points): 14 s on 16 vCPUs (Intel Xeon).", "Our DFT code, r²SCAN single point with density of states (10 atoms, 150 k-points, 1,200-point k-mesh for the density of states): 7 s on 16 vCPUs (Intel Xeon).", "Our DFT code, r²SCAN+SOC single point with density of states (10 atoms, 150 k-points, 1,200-point k-mesh for the density of states): 20 s on 16 vCPUs (Intel Xeon).", "Together these used 42 vCPU-minutes."]}}